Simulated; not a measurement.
{"formula": "In5As3Se3", "space_group": "Pmm2", "property": "piezoelectric response", "method": {"name": "r²SCAN+rVV10, from the Berry phases and stresses of strained cells, the Born charges and the vibrations at Γ, at 0 K, with the response to a field in r²SCAN", "program": "dft", "known_error": "In our tests of r²SCAN on three crystals like wurtzite, d₃₃ was 2 to 20% from the measured one, and a soft crystal's coefficients, or those whose electrons' and atoms' parts largely cancel, can be much further off."}, "notes": ["The coefficients are the independent ones of one domain, in Voigt's notation, with x along a and y in the plane of a and b. e is for a held strain, and d for a free crystal."], "caution": "Some of these results are doubtful; see the notes after them.", "values": {"largest_longitudinal_e_C_per_m2": 0.22, "largest_longitudinal_d_pC_per_N": 5.0, "largest_shear_d_pC_per_N": 11.8, "size_of_hydrostatic_d_pC_per_N": 0.9, "largest_longitudinal_g_mV_m_per_N": 46.4, "largest_thickness_coupling_k2_percent": 0.6, "largest_shear_thickness_coupling_k2_percent": 2.5, "largest_clamped_film_e31f_C_per_m2": 0.22, "largest_harvesting_figure_GPa": 0.5, "e_C_per_m2": {"e15": -0.14, "e24": -0.23, "e31": 0.01, "e32": -0.09, "e33": -0.03}, "d_pC_per_N": {"d15": -5.2, "d24": -11.8, "d31": 0.3, "d32": -1.1, "d33": -0.1}, "elastic_constants_GPa": {"C11": 81.7, "C12": 14.0, "C13": 28.3, "C22": 78.7, "C23": 28.7, "C33": 51.5, "C44": 19.7, "C55": 27.0, "C66": 6.3}}, "structure": {"cell": {"a": 4.221, "b": 12.622, "c": 5.993}, "sites": [["In", "1a", 0, 0, 0], ["In", "2g", 0, 0.3454, 0.0093], ["In", "2h", 0.5, 0.1721, 0.5038], ["As", "1c", 0.5, 0, 0.2573], ["As", "2g", 0, 0.1735, 0.7608], ["Se", "1b", 0, 0.5, 0.7416], ["Se", "2h", 0.5, 0.351, 0.2812]], "relaxed_in": "r²SCAN+rVV10", "starting_structure": "a calculated one, made by putting other elements into a structure from the Materials Project or the Crystallography Open Database and relaxing it with the learned potential PET-OMat"}, "ground_state": {"method": "r²SCAN+rVV10", "program": "dft", "energy_above_hull_meV_per_atom": 15, "magnetic_order": "none"}, "notes_on_the_results": {"notes": ["The longitudinal e is largest in size along (x, y, z) = (0.00, 0.81, 0.59), at −0.22 C/m². Of that, +0.69 comes from the electrons with the atoms held, and −0.91 from the atoms' shifts.", "A plate's most nearly longitudinal thickness vibration has a coupling k² of up to 0.6%, with the plate's normal along (x, y, z) = (0.00, 0.76, 0.65). Along it, the static permittivity with the cell held is 11.9, and the stiffness against stretching is 69 GPa. A shear thickness vibration's k² is up to 2.5%, with the normal along b. Its motion is along (x, y, z) = (0.00, 0.00, 1.00), with an e of 0.23 C/m² in size and a stiffness at zero field of 19.7 GPa. The static permittivity along that normal is 12.0.", "In a film that its substrate holds in the plane, the transverse coefficient e₃₁,f, which is the charge on its faces for a stretch in the plane, is up to 0.22 C/m² in size, with the film's normal along (x, y, z) = (0.00, 0.79, 0.61). With that normal, e₃₁,f is +0.22 C/m² for a stretch along (x, y, z) = (0.00, −0.61, 0.79), against +0.09 for one across that. Of the +0.22, −0.61 comes from the electrons with the atoms held, and +0.83 from the atoms' shifts, to which the vibration at 223 cm⁻¹ (47% As, 35% In and 18% Se, by kinetic energy) gives +0.46. The harvesting figure e₃₁,f²/ε is up to 0.5 GPa, with the normal along (x, y, z) = (0.00, 0.79, 0.61), where the film's relative permittivity is 12.0.", "In size, the largest longitudinal d is 5.0 pC/N, along (x, y, z) = (0.00, 0.81, 0.58). The largest voltage coefficient g of a plate with electrodes on its faces, which is d over the free crystal's permittivity, both along its normal, is 46.4 mV m/N, along (x, y, z) = (0.00, 0.81, 0.58). The largest shear coefficient of any cut is 11.8 pC/N in size, with the field along b, and the shear in a plane that contains the field. The hydrostatic coefficient, which is the polarisation that an equal pressure on all sides gives, is 0.9 pC/N in size. For a field along the polar axis, in whichever sense gives the larger result, the least of the three principal strain coefficients is −0.3 pC/N. That is no further from zero than its error of 0.8 pC/N, so its sign isn't settled.", "The electrons' and the atoms' parts largely cancel, so e and the figures that follow from it are rough.", "The remaining notes are on the crystal's structure and ground state.", "In r²SCAN+rVV10, a gap as narrow as this crystal's is often half the real one, or less."]}, "run_times": {"this_property": ["r²SCAN+rVV10 finite-difference Γ-point phonons with their ground state (11 atoms, 150 k-points): 3.2 min on 16 vCPUs (AMD EPYC).", "r²SCAN DFPT permittivity and Born charges with their ground state (11 atoms, 150 k-points, further k-points of its own for the field's response): 82 s on 16 vCPUs (AMD EPYC).", "r²SCAN+rVV10 single point with Berry-phase polarisation, 7 runs (11 atoms, 352 k-points): 97 s to 2.1 min each on 16 vCPUs (AMD EPYC), summing to 13 min.", "Together these used 4.6 vCPU-hours."]}}